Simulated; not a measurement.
{"series": "Films of SrCu5 (space group P6/mmm) with diffuse faces", "what_changes": "the face and the current's direction", "about": "These values are gathered from the members' own records, and the series may have further members that aren't given here. A pair of members is compared in the methods that have both. The methods disagree on it if two put it in opposite orders, each by more than any stated margin, and it's otherwise too close to tell if one is within that margin. Signs are counted likewise. A percentage is null where the mean size is within the margin. Agreement between methods doesn't show that they're right.", "quantities": [{"quantity": "the resistivity at 10 nm and 295 K, in µΩ cm", "methods_and_checks": ["Plane-wave PAW DFT, on perfect crystals, each at its functional's own 0 K lattice. Each film or square line is a flawless single crystal at 295 K, with the bulk's bands, and with walls that are assumed to scatter every electron diffusely. Grain boundaries, liners, surface states and confinement are left out, so the narrowest widths only show that model's limit. It's solved in the relaxation-time approximation, in which each state takes the transport time of the nearest patch of the Fermi surface in the bulk's full Boltzmann solution for scattering by phonons. A mean is over 192 evenly spread orientations, as for long grains in series. This model passed its lab check on elemental metals' films. With diffuse faces the main method differed from 16 measured rises in resistivity of thin single-crystal films, of 6 elemental metals and nearly all from one laboratory, by 39% on average (12 too low), where our limit for passing is 50%, and gave about half of the one magnet's. It differed from 12 less certain values by a factor of 1.5 on average. An earlier study of this model missed a stricter limit on more films. Lines are unchecked. No compound has a firm check. The indices count a conventional cell whose a, b and c are 5.22, 5.22 and 3.98 Å."], "members": [{"member": "(0001), with the current along [11-20]", "r²SCAN": 18.8, "PBEsol": 17.6, "RPBE": 19.2, "r²SCAN with spin–orbit coupling": 18.9}, {"member": "(0001), with the current at right angles to [11-20]", "r²SCAN": 18.8, "PBEsol": 17.6, "RPBE": 19.2, "r²SCAN with spin–orbit coupling": 18.9}, {"member": "(10-10), with the current along [0001]", "r²SCAN": 9.27, "PBEsol": 9.78, "RPBE": 8.48, "r²SCAN with spin–orbit coupling": 9.36}, {"member": "(10-10), with the current at right angles to [0001]", "r²SCAN": 18.6, "PBEsol": 17.8, "RPBE": 18.2, "r²SCAN with spin–orbit coupling": 18.7}, {"member": "(11-20), with the current along [0001]", "r²SCAN": 9.45, "PBEsol": 9.94, "RPBE": 8.66, "r²SCAN with spin–orbit coupling": 9.54}, {"member": "(11-20), with the current at right angles to [0001]", "r²SCAN": 22.7, "PBEsol": 21.4, "RPBE": 22.2, "r²SCAN with spin–orbit coupling": 22.9}, {"member": "(10-11), with the current along [-12-10]", "r²SCAN": 20.4, "PBEsol": 19.2, "RPBE": 20.5, "r²SCAN with spin–orbit coupling": 20.5}, {"member": "(10-11), with the current at right angles to [-12-10]", "r²SCAN": 19.5, "PBEsol": 18.8, "RPBE": 18.9, "r²SCAN with spin–orbit coupling": 19.7}], "agreement": {"margin": 0.2, "all methods": {"on_each_member's_sign": {"agree": 8, "disagree": 0}, "on_each_pair's_order": {"agree": 22, "disagree": 2, "too_close_to_tell": 4}}, "PBEsol against r²SCAN": {"on_each_member's_sign": {"agree": 8, "disagree": 0}, "on_each_pair's_order": {"agree": 24, "disagree": 0, "too_close_to_tell": 4}, "mean_difference": -0.675, "mean_absolute_difference_as_percent_of_the_mean_size": 5.4, "mean_absolute_difference_in_changes_between_members_as_percent_of_their_mean_size": 15.2}, "RPBE against r²SCAN": {"on_each_member's_sign": {"agree": 8, "disagree": 0}, "on_each_pair's_order": {"agree": 22, "disagree": 2, "too_close_to_tell": 4}, "mean_difference": -0.273, "mean_absolute_difference_as_percent_of_the_mean_size": 2.9, "mean_absolute_difference_in_changes_between_members_as_percent_of_their_mean_size": 10.9}, "r²SCAN with spin–orbit coupling against r²SCAN": {"on_each_member's_sign": {"agree": 8, "disagree": 0}, "on_each_pair's_order": {"agree": 24, "disagree": 0, "too_close_to_tell": 4}, "mean_difference": 0.122, "mean_absolute_difference_as_percent_of_the_mean_size": 0.7, "mean_absolute_difference_in_changes_between_members_as_percent_of_their_mean_size": 0.9}}}]}